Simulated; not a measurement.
{"formula": "Nb2IrPd", "space_group": "P4/mmm", "property": "optical response and colour of a metal", "method": {"name": "r²SCAN", "program": "dft", "known_error": "In our tests on 21 metals, its reflectance near 633 nm missed the measured one by 4 percentage points in the median, but by 19 to 28 in copper, TiN and AuAl₂, and in an earlier test by 38 in VN."}, "notes": ["The spectrum is that of independent particles, without local fields or spin–orbit coupling. The free electrons' damping isn't calculated, but taken as 0.1 eV. The transitions between bands are smeared by 0.1 eV, and their lifetimes, which would smooth peaks and dips, are left out.", "A reflectance is a flat surface's at normal incidence, and the colour is that of its mirror reflection in daylight. They and ε are means over polarisations. The film is free-standing and has that mean ε, and the sunlight is AM1.5G. The sphere is far smaller than the wavelength, and a value for a range is a mean over photon energy.", "The lowest plasmon is taken as the first energy at which ε₁ rises through zero with an ε₂ under 2, or under 5 if that zero is sharp. The strongest peak of energy loss can lie far higher. Over 8 eV ε₁ often grazes zero, so the plasmon can be many eV wide, and another zero could have counted. Its energy hasn't been tested against measurement."], "structure": {"cell": {"a": 3.996, "c": 3.985}, "sites": [["Nb", "2e", 0, 0.5, 0.5], ["Ir", "1a", 0, 0, 0], ["Pd", "1c", 0.5, 0.5, 0]], "relaxed_in": "r²SCAN", "starting_structure": "a calculated one from the Alexandria database"}, "values": {"unscreened_plasma_energy_of_free_electrons_eV": 6.88, "least_unscreened_plasma_energy_over_polarisations_eV": 6.82, "polarisation_of_plasmon_and_onset": "none, as they are those of the mean ε", "lowest_plasmon_eV": 12.25, "interband_onset_eV": null, "reflectance_percent": {"450 nm": 57, "550 nm": 65, "633 nm": 63, "650 nm": 62}, "permittivity_at_633_nm": {"ε1": -3.7, "ε2": 37}, "interband_ε2": {"0.5 eV": 46, "0.75 eV": 30, "1 eV": 26, "1.25 eV": 27, "1.5 eV": 33, "2 eV": 36, "3 eV": 20, "5 eV": 13}, "plasmonic_quality_−ε1/ε2_at_633_nm": 0.1, "colour_CIELAB": {"L*": 84, "a*": -3, "b*": 5, "C*": 6}, "sunlight_absorbed_by_an_opaque_piece_percent": 34, "daylight_through_a_10_nm_film_percent": 13, "width_of_hyperbolic_range_eV": 0.0, "absorption_of_a_small_sphere_in_water_um2_per_um3": {"400 to 700 nm": 11, "700 to 1350 nm": 4.4}, "mean_interband_ε2_from_800_to_2500_nm": 30}, "ground_state": {"method": "r²SCAN", "program": "dft", "energy_above_hull_meV_per_atom": 60, "magnetic_order": "none"}, "notes_on_the_results": {"notes": ["The free electrons' plasma energy is 6.88 eV (6.8 across c and 7.0 along c). The mean ε₁ first rises through zero at 1.35 eV, but with an ε₂ of 30 that is too damped to count as a plasmon. The lowest zero that is sharp, or has little loss, is the plasmon at 12.25 eV.", "Up to 8 eV, the mean ε₂ of the transitions between bands has a local peak of 37 at 1.7 eV. It is already over 1 at 0.3 eV, the lowest energy that is looked at, so no onset is given. A clear window, in which it stays under 1 just above the plasmon, is looked for only where the plasmon lies under 5 eV.", "At 633 nm, by axis, ε is −7.8 + 44i across c and 4.3 + 23i along c. Depending on the polarisation, it reflects 68% across c and 53% along c, a contrast of 15 points.", "The absorption of a small sphere of it in water has no strong, clear peak between 0.5 and 5 eV, but rises to 43 μm² per μm³ by 5 eV. The sphere's plasmon needs ε₁ near −3.5 and a small ε₂.", "From 2.82 eV to 4.01 eV, ε₁ is negative for one polarisation and positive for another, and that is the widest of several such stretches. But to count as hyperbolic it has to be larger in size than ε₂ in both, and no such range is 0.05 eV wide. Within that stretch it comes nearest at 3.68 eV, where ε is −5.2 + 13i across c and 3.5 + 15i along c."]}, "run_times": {"this_property": ["r²SCAN single point with independent-particle optics (4 atoms, 896 k-points, 448-point k-mesh for the optics, 72 bands, k·p interpolation between the k-points): 24 s on 4 vCPUs (Intel Xeon)."]}}